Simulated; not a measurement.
{"material": "amorphous SiO₂/largely crystalline HfO₂ with an oxide layer of 75% Nb and 25% Sr", "family": "dipole layers between amorphous silica and largely crystalline hafnia", "design": {"dopant": "Sr", "codopant": "Nb", "share": 75}, "added_cations_1e14_per_cm2": {"Nb": 5.44, "Sr": 1.81}, "method": "Learned potentials made this structure. NEP89 quenched the two films, and PET-MAD relaxed them, and then, with every mass set to 25 u, melted the middle of the stack at 5000 K, held it at 3200 K for 4.5 ps, cooled it to 1400 K in 9 ps and then to 100 K, and relaxed it. r²SCAN at 500 eV (PAW, Γ point, dipole correction) then relaxed it for up to 12 steps, towards 0.12 eV/Å. Atoms tagged 0 stayed where the potentials put them, and those tagged 2 moved as one body. The undoped stacks' and crystalline oxides' values were calculated beforehand in the DFT code, with the same PAW files. A threshold shift is the vacuum step of a blank, which is the same stack with a layer of HfO₂, less this stack's.", "check_against_measurements": "This method missed its check: for six elements, differences between mean shifts were 0.32 V off, where 0.25 was allowed and predicting no change gives 0.44. That supports a large change's direction, and not its size. The other quantities are unchecked. No measured shift was compared for Nb. Measured with Sr alone, in other stacks: the most negative of five caps of unknown dose (Kirsch et al., Applied Physics Letters, 2008), whose shifts were 0.25 to 0.6 V in size (Sivasubramani et al., VLSI Symposium 2007).", "limits": "There is no silicon channel, gate metal or fixed charge, and the layer was put at the interface by hand. The potentials have no explicit long-range electrostatics. PET-MAD's energies favour large dipoles more than r²SCAN's do, so it probably exaggerates differences between layers. The slab's free faces can set its gap. The melt's height is fixed by an assumed volume for each oxide, which the added thickness mostly repeats.", "note": "This is one small glass. Its step scatters from glass to glass by 0.6 to 1.2 V, depending on the layer, so only the mean of many is a prediction. A state's shares are as the DFT code divides it among the atoms, and another division would give other shares.", "zero_of_the_shifts": "The blank only adds HfO₂ to HfO₂, which should shift nothing, yet its vacuum step lies 0.26 ± 0.05 V from that of the stack with no layer, for an unknown cause. So the zero of these shifts is unsure by about that much, and those from the blank were mostly more negative than the measured ones.", "threshold_shift_of_all_cells_V": {"mean": -0.516, "standard_error": 0.071, "cells": 128, "mean_from_the_stack_with_no_layer": -0.252}, "r2SCAN": {"vacuum_step_hafnia_less_silica_eV": -0.658, "slab_gap_eV": 2.972, "highest_filled_state_shares": {"Si": 0.0, "O": 0.96, "Hf": 0.04, "Nb": 0.0, "Sr": 0.0}, "lowest_empty_state_shares": {"Si": 0.0, "O": 0.32, "Hf": 0.04, "Nb": 0.63, "Sr": 0.0}, "threshold_shift_V": -1.255, "largest_force_left_eV_per_angstrom": 0.277, "dopants": {"Nb": {"effective_coordination_number": 5.23, "oxygen_bond_angstrom": 1.962, "share_of_its_oxygens_on_Si": 0.41, "share_of_its_oxygens_on_Hf": 0.45}, "Sr": {"effective_coordination_number": 6.28, "oxygen_bond_angstrom": 2.573, "share_of_its_oxygens_on_Si": 0.5, "share_of_its_oxygens_on_Hf": 0.29}}, "Si_O_Si_bridges": 38, "oxygens_on_one_Si": 20, "O_O_bonds": 0}, "structure_from_the_learned_potentials": {"cell_angstrom": [10.5, 10.5, 30.0], "elements": "Si Si O O O O Si Si O Si Si Si O O Si O O O O O Si Si Si O Si Si O O Si Si O Si O O O O O Si Si O O O O O O O O O O O Si O Si O O O Si O O O Si O O O O O O O O Si Si O O O O O O O O Hf Hf O Hf Hf O O Hf O O Hf Hf O O O Hf O O O O O O O Hf O O Hf Hf Hf Hf O O Hf Hf O O O Hf Hf O O O O O O Hf O O Hf Hf O O O O Hf O O Hf O O O Hf O Hf O O O Nb Sr O O O Nb O O Sr Nb Nb O Nb O O O Nb O O O O O O", "tags": "0101000101110111110101010110000011101111000110111011010110100001100110101222221122222221122112121212111111122221122122211121221212122111112211111111111111111111111111111", "positions_angstrom": [[0.085, 1.847, 6.478], [1.386, 8.534, 9.609], [5.733, 1.923, 9.141], [4.986, 6.998, 19.877], [9.48, 2.924, 5.847], [9.494, 8.159, 6.418], [8.336, 3.964, 6.474], [2.543, 0.479, 11.497], [6.788, 7.422, 6.188], [2.795, 3.549, 11.245], [6.826, 1.135, 10.048], [5.76, 8.787, 10.765], [6.843, 3.628, 5.899], [1.808, 7.368, 12.9], [4.98, 5.86, 18.74], [9.115, 2.242, 17.054], [6.652, 7.443, 10.703], [9.155, 7.79, 18.926], [8.656, 5.58, 6.37], [3.969, 2.142, 14.392], [0.212, 9.227, 6.769], [9.403, 4.628, 11.282], [4.4, 2.756, 8.746], [10.422, 5.487, 12.239], [8.275, 7.118, 6.85], [8.126, 7.251, 10.11], [2.002, 9.885, 10.38], [4.267, 8.167, 5.407], [3.259, 9.254, 6.157], [3.869, 7.798, 8.525], [1.657, 8.867, 6.046], [5.261, 3.991, 6.16], [8.669, 1.781, 14.281], [9.79, 8.083, 13.501], [1.166, 6.146, 17.305], [4.216, 2.88, 5.535], [6.083, 5.528, 15.352], [6.263, 9.48, 13.62], [9.141, 9.098, 12.389], [3.415, 3.432, 9.787], [1.594, 2.156, 5.929], [10.28, 0.24, 6.282], [2.362, 7.375, 8.953], [4.495, 8.276, 9.925], [5.367, 9.076, 12.316], [8.092, 7.309, 8.47], [8.335, 1.557, 9.566], [4.077, 3.511, 12.233], [6.619, 1.601, 11.573], [3.715, 9.208, 7.728], [8.04, 3.226, 13.716], [6.531, 10.027, 10.017], [5.203, 6.975, 6.086], [8.739, 3.566, 12.298], [8.313, 3.641, 8.055], [10.343, 10.181, 12.5], [6.635, 0.562, 18.902], [0.012, 2.103, 8.08], [0.712, 7.423, 10.621], [4.516, 6.73, 7.526], [3.172, 1.799, 6.206], [5.078, 5.465, 5.46], [3.427, 1.845, 7.817], [8.516, 5.743, 10.544], [9.998, 3.668, 10.109], [3.462, 0.288, 5.65], [4.916, 3.97, 7.773], [2.15, 5.039, 11.361], [8.927, 8.453, 10.898], [9.313, 2.744, 8.948], [1.25, 6.376, 11.77], [0.502, 9.185, 8.388], [8.902, 10.035, 16.589], [4.242, 4.194, 22.78], [1.765, 2.439, 24.538], [4.574, 5.944, 24.592], [9.824, 2.437, 24.593], [1.765, 5.941, 24.539], [5.104, 4.408, 19.54], [9.081, 5.826, 18.945], [3.131, 9.441, 23.065], [7.014, 9.442, 24.536], [5.719, 7.69, 24.167], [0.467, 4.186, 24.168], [4.241, 0.692, 22.781], [1.714, 7.692, 22.579], [0.466, 7.688, 24.166], [10.497, 4.082, 18.534], [1.0, 0.056, 15.147], [0.47, 0.687, 24.168], [8.382, 9.44, 23.065], [8.491, 4.317, 14.799], [5.988, 1.959, 19.515], [9.494, 0.688, 22.78], [1.823, 0.427, 16.999], [6.964, 7.687, 22.579], [0.444, 2.445, 20.582], [1.765, 9.439, 24.538], [1.081, 9.14, 17.544], [7.016, 5.943, 24.539], [1.165, 4.404, 15.32], [2.922, 9.454, 20.936], [6.928, 3.975, 20.475], [6.161, 8.483, 14.868], [2.547, 3.929, 18.782], [1.298, 7.599, 20.578], [1.482, 4.299, 20.487], [3.13, 5.943, 23.065], [5.716, 0.69, 24.167], [4.573, 9.44, 24.592], [7.012, 2.439, 24.537], [5.305, 7.148, 16.095], [9.755, 9.549, 18.422], [9.824, 5.938, 24.59], [1.714, 4.19, 22.582], [6.352, 6.077, 17.85], [8.381, 2.437, 23.066], [8.381, 5.938, 23.065], [4.571, 2.444, 24.593], [8.272, 0.508, 19.13], [2.99, 2.468, 20.928], [0.337, 9.458, 20.359], [9.492, 4.186, 22.781], [8.311, 2.603, 20.905], [3.131, 2.442, 23.065], [6.964, 0.69, 22.581], [8.841, 5.753, 16.948], [5.716, 4.192, 24.168], [9.419, 2.36, 19.202], [6.961, 4.192, 22.582], [7.982, 5.635, 20.684], [1.714, 0.692, 22.58], [9.492, 7.689, 22.778], [4.245, 8.746, 19.486], [7.907, 3.922, 18.673], [2.627, 5.909, 21.009], [4.038, 2.551, 19.183], [2.971, 0.761, 18.885], [4.242, 7.692, 22.778], [9.824, 9.438, 24.592], [1.568, 0.652, 20.428], [0.19, 5.921, 20.284], [7.308, 4.565, 16.506], [5.882, 9.848, 19.591], [0.346, 0.878, 18.629], [3.665, 0.175, 16.257], [5.156, 2.046, 12.749], [10.079, 6.192, 14.926], [2.331, 10.296, 12.951], [6.448, 3.213, 13.482], [4.291, 2.682, 17.182], [1.052, 9.076, 13.814], [5.877, 0.501, 14.164], [2.429, 7.724, 19.019], [0.931, 2.185, 14.046], [1.392, 4.185, 17.122], [8.123, 1.152, 16.062], [4.11, 0.894, 11.446], [2.398, 7.536, 16.944], [6.446, 0.516, 17.245], [3.861, 5.928, 17.559], [4.22, 8.481, 17.494], [4.879, 1.515, 15.894], [7.754, 9.624, 13.003], [1.186, 8.017, 15.379], [1.9, 2.13, 11.566], [3.475, 7.174, 15.425], [6.681, 2.595, 15.997], [1.484, 2.347, 16.659]]}, "structure_after_r2SCAN": {"cell_angstrom": [10.5, 10.5, 30.0], "elements": "Si Si O O O O Si Si O Si Si Si O O Si O O O O O Si Si Si O Si Si O O Si Si O Si O O O O O Si Si O O O O O O O O O O O Si O Si O O O Si O O O Si O O O O O O O O Si Si O O O O O O O O Hf Hf O Hf Hf O O Hf O O Hf Hf O O O Hf O O O O O O O Hf O O Hf Hf Hf Hf O O Hf Hf O O O Hf Hf O O O O O O Hf O O Hf Hf O O O O Hf O O Hf O O O Hf O Hf O O O Nb Sr O O O Nb O O Sr Nb Nb O Nb O O O Nb O O O O O O", "tags": "0101000101110111110101010110000011101111000110111011010110100001100110101222221122222221122112121212111111122221122122211121221212122111112211111111111111111111111111111", "positions_angstrom": [[0.085, 1.847, 6.478], [1.356, 8.501, 9.604], [5.733, 1.923, 9.141], [4.497, 6.488, 19.681], [9.48, 2.924, 5.847], [9.494, 8.159, 6.418], [8.336, 3.964, 6.474], [2.468, 0.44, 11.504], [6.788, 7.422, 6.188], [2.767, 3.498, 11.25], [6.819, 1.115, 10.044], [5.751, 8.777, 10.717], [6.843, 3.628, 5.899], [1.865, 7.352, 12.778], [4.319, 5.244, 18.679], [8.852, 1.769, 17.022], [6.583, 7.391, 10.662], [9.346, 7.282, 19.057], [8.656, 5.58, 6.37], [3.9, 1.857, 14.34], [0.212, 9.227, 6.769], [9.367, 4.573, 11.314], [4.4, 2.756, 8.746], [10.41, 5.443, 12.224], [8.275, 7.118, 6.85], [8.061, 7.162, 10.099], [1.947, 9.842, 10.392], [4.267, 8.167, 5.407], [3.259, 9.254, 6.157], [3.869, 7.798, 8.525], [1.657, 8.867, 6.046], [5.261, 3.991, 6.16], [8.579, 1.542, 14.23], [9.767, 7.828, 13.449], [0.559, 5.797, 17.212], [4.216, 2.88, 5.535], [5.972, 5.314, 15.117], [6.124, 9.281, 13.624], [9.044, 8.879, 12.423], [3.431, 3.409, 9.809], [1.594, 2.156, 5.929], [10.28, 0.24, 6.282], [2.362, 7.375, 8.953], [4.464, 8.295, 9.914], [5.304, 9.071, 12.245], [8.092, 7.309, 8.47], [8.324, 1.564, 9.57], [4.033, 3.437, 12.267], [6.58, 1.5, 11.588], [3.715, 9.208, 7.728], [8.007, 3.014, 13.736], [6.548, 9.997, 9.968], [5.203, 6.975, 6.086], [8.738, 3.522, 12.372], [8.313, 3.641, 8.055], [10.208, 9.995, 12.521], [6.345, 0.063, 18.802], [0.012, 2.103, 8.08], [0.658, 7.354, 10.568], [4.516, 6.73, 7.526], [3.172, 1.799, 6.206], [5.078, 5.465, 5.46], [3.427, 1.845, 7.817], [8.431, 5.657, 10.576], [9.982, 3.64, 10.133], [3.462, 0.288, 5.65], [4.916, 3.97, 7.773], [2.138, 4.992, 11.34], [8.859, 8.341, 10.903], [9.313, 2.744, 8.948], [1.23, 6.323, 11.721], [0.502, 9.185, 8.388], [8.588, 9.618, 16.526], [3.842, 3.637, 22.73], [1.366, 1.882, 24.488], [4.175, 5.387, 24.542], [9.424, 1.88, 24.542], [1.366, 5.384, 24.488], [4.688, 3.871, 19.527], [8.859, 5.319, 18.949], [2.732, 8.884, 23.015], [6.615, 8.886, 24.486], [5.32, 7.133, 24.116], [0.068, 3.629, 24.117], [3.842, 0.135, 22.731], [1.314, 7.135, 22.529], [0.067, 7.13, 24.116], [10.229, 3.689, 18.529], [0.792, -0.229, 15.118], [0.07, 0.13, 24.118], [7.983, 8.883, 23.014], [8.398, 4.007, 14.935], [5.711, 1.436, 19.453], [9.094, 0.131, 22.73], [1.556, 0.119, 16.975], [6.565, 7.13, 22.529], [0.081, 1.924, 20.577], [1.366, 8.882, 24.488], [0.779, 8.782, 17.43], [6.616, 5.386, 24.489], [1.192, 4.124, 15.338], [2.559, 8.904, 20.89], [6.588, 3.495, 20.392], [5.744, 8.226, 14.756], [2.14, 3.117, 18.857], [0.802, 7.132, 20.508], [1.121, 3.787, 20.483], [2.731, 5.386, 23.015], [5.317, 0.133, 24.117], [4.174, 8.883, 24.542], [6.612, 1.882, 24.486], [4.964, 6.78, 15.877], [9.502, 9.125, 18.373], [9.425, 5.381, 24.54], [1.315, 3.633, 22.532], [5.482, 5.436, 17.546], [7.981, 1.88, 23.016], [7.982, 5.381, 23.014], [4.172, 1.887, 24.543], [7.97, 0.006, 19.072], [2.688, 1.812, 20.928], [-0.017, 9.071, 20.364], [9.092, 3.629, 22.731], [7.955, 2.125, 20.815], [2.732, 1.886, 23.014], [6.564, 0.132, 22.53], [8.283, 5.609, 17.041], [5.317, 3.634, 24.118], [9.126, 1.919, 19.145], [6.562, 3.635, 22.532], [7.626, 5.164, 20.611], [1.315, 0.136, 22.53], [9.093, 7.132, 22.728], [3.821, 8.279, 19.381], [7.588, 3.518, 18.597], [2.283, 5.377, 20.916], [3.729, 1.939, 19.208], [2.711, 0.15, 18.836], [3.843, 7.135, 22.728], [9.424, 8.881, 24.541], [1.25, 0.171, 20.41], [-0.181, 5.355, 20.45], [6.948, 4.268, 16.431], [5.536, 9.301, 19.358], [0.059, 0.431, 18.577], [3.407, -0.184, 16.171], [5.083, 1.952, 12.754], [9.817, 5.941, 15.026], [2.171, 10.281, 12.953], [6.41, 3.055, 13.513], [4.02, 2.26, 17.196], [0.956, 8.901, 13.742], [5.908, 0.284, 14.259], [1.971, 7.297, 18.944], [0.832, 1.951, 14.089], [1.348, 3.92, 17.147], [7.877, 0.764, 15.94], [4.041, 0.822, 11.464], [1.98, 7.088, 16.883], [6.176, 0.119, 17.142], [2.945, 5.151, 17.756], [3.803, 7.902, 17.366], [4.674, 1.129, 15.908], [7.672, 9.266, 13.154], [1.077, 7.714, 15.272], [1.854, 2.088, 11.536], [3.131, 6.399, 15.478], [6.46, 2.262, 16.005], [1.159, 2.033, 16.662]]}, "run_times": ["melt and quench of 2 cells with the learned potential PET-MAD, 64 runs (169 atoms): 2,205 to 4,944 s each on 4 vCPUs (AMD EPYC, Intel Xeon).", "r²SCAN relaxation, 128 runs (169 atoms): 111 to 1,099 s each on 16 vCPUs (AMD EPYC, Intel Xeon).", "HSE06 single point, 4 runs (169 atoms): 455 to 618 s each on 16 vCPUs (AMD EPYC)."]}